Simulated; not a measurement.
{"formula": "Mg2Au3Ga2", "space_group": "C2/m", "property": "plasma frequency and Fermi velocity", "method": {"name": "r²SCAN", "program": "The DFT code and BoltzTraP2 26.3.1", "known_error": "In our tests on 28 metals, its plasma frequencies missed the measured ones by 13% in the median and were mostly too high, most of all in the magnets Fe and FeSn, at 1.7 and 2.6 times the measured."}, "notes": ["BoltzTraP2 interpolated the bands from 424 irreducible k-points. The sums over the Fermi surface are at 300 K, without spin–orbit coupling. The plasma frequency is Drude's, unscreened. All electrons are taken to have one mean free path λ, which isn't calculated. Correlations that make electrons heavier are left out."], "values": {"plasma_frequency_eV": 5.61, "rms_fermi_velocity_1e5_m_per_s": 9.76, "resistivity_times_mean_free_path_1e-16_ohm_m2": 16.1, "lowest_plasma_frequency_eV": 3.5, "highest_plasma_frequency_eV": 6.89, "resistivity_times_mean_free_path_along_best_axis_1e-16_ohm_m2": 11.2, "resistivity_times_mean_free_path_along_worst_axis_1e-16_ohm_m2": 34.7}, "structure": {"cell": {"a": 8.081, "b": 4.323, "c": 8.355, "beta": 116.49}, "sites": [["Mg", "4i", 0.1026, 0, 0.383], ["Au", "2a", 0, 0, 0], ["Au", "4i", 0.2837, 0, 0.7461], ["Ga", "4i", 0.3616, 0, 0.1626]], "relaxed_in": "r²SCAN", "starting_structure": "a calculated one from the Alexandria database"}, "ground_state": {"method": "r²SCAN", "program": "dft", "energy_above_hull_meV_per_atom": 90, "magnetic_order": "none"}, "notes_on_the_results": {"notes": ["The plasma frequency is 6.89 eV at 3° from a, 5.88 along b and 3.50 at 3° from the normal to the ab plane, with a root mean square of 5.61. On their own k-mesh, these sums have 0.24 states per eV and atom at the Fermi level.", "The resistivity times λ is 11.2 × 10⁻¹⁶ Ω m² at 3° from a, 14.5 along b and 34.7 at 3° from the normal to the ab plane, with a harmonic mean of 16.1."]}, "run_times": {"this_property": ["r²SCAN single point with band energies, 3 runs (7 atoms, 375 k-points): from 8 s (bands at 163 k-points) to 15 s (bands at 320 k-points) on 16 vCPUs (AMD EPYC), summing to 33 s.", "BoltzTraP2, band interpolation and Boltzmann transport, 2 runs (7 atoms, 5 bands): 9 s (424 irreducible k-points) and 10 s (163 irreducible k-points) on 4 vCPUs (AMD EPYC).", "Together these used 10 vCPU-minutes."]}}